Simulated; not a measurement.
{"formula": "LiPbAuS2", "space_group": "P2/c", "property": "band gap", "method": {"name": "HSE06, without phonons or spin–orbit coupling, but for the values that name the coupling", "program": "dft", "known_error": "In our tests on 56 compounds of Tl, Pb or Bi, HSE06 without spin–orbit coupling missed the measured gap by 0.5 eV on average, and was usually too wide."}, "notes": ["The change that spin–orbit coupling makes to the gap is from HSE06 made self-consistent with it.", "In our tests on 16 gaps under 4 eV, HSE06 with the coupling was 0.2 eV narrower than measured on average, and it can be 1 eV narrower in an ionic crystal.", "Coordinates of k are in the reciprocal axes of the conventional cell."], "structure": {"cell": {"a": 6.847, "b": 4.673, "c": 7.2, "beta": 102.38}, "sites": [["Li", "2e", 0, 0.4885, 0.25], ["Pb", "2f", 0.5, 0.85, 0.25], ["Au", "2a", 0, 0, 0], ["S", "4g", 0.2657, 0.3115, 0.0398]], "relaxed_in": "r²SCAN", "starting_structure": "a calculated one from the Alexandria database"}, "values": {"band_gap_eV": 1.11, "gap_type": "indirect", "valence_top_at": "zone-boundary point k = (0, 0.5, 0)", "conduction_bottom_at": "Γ", "least_direct_gap_eV": 2.04, "least_direct_gap_at": "Γ", "band_gap_with_spin_orbit_eV": 0.9, "least_direct_gap_with_spin_orbit_eV": 1.81}, "ground_state": {"method": "r²SCAN", "program": "dft", "energy_above_hull_meV_per_atom": 54, "band_gap_eV": 0.82, "band_gap_with_spin_orbit_eV": 0.61, "magnetic_order": "none"}, "run_times": {"this_property": ["HSE06 single point with band energies, 2 runs (10 atoms): 13 s (18 k-points, bands at 1 k-point) and 20 s (72 k-points, bands at 2 k-points) on 16 vCPUs (Intel Xeon).", "HSE06+SOC single point with band energies (10 atoms, 18 k-points, bands at 1 k-point): 82 s on 16 vCPUs (Intel Xeon).", "Together these used 31 vCPU-minutes."]}}